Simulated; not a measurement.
{"formula": "TiNb2Rh3", "space_group": "Cmmm", "property": "electric field gradients and quadrupole couplings", "method": {"name": "r²SCAN", "program": "dft", "known_error": "In our tests on 74 crystals, 83 quadrupole couplings of various elements lay typically 10% from the measured ones, and within 25% four times in five, though small ones can be far off."}, "notes": ["The gradients are for atoms at rest. Vzz is the tensor's principal value of largest size. A coupling is the size of eQVzz/h, for the isotope's tabulated quadrupole moment Q (Stone, IAEA, INDC(NDS)-0833, 2021). A site's number counts its element's sites in the structure's order."], "caution": "Some of these results are doubtful; see the notes after them.", "values": {"sites": {"Ti": {"Vzz_1e21_V_per_m2": 1.02, "asymmetry": 0.16, "isotope": "49Ti", "quadrupole_coupling_size_MHz": 6.12, "highest_NQR_line_MHz": 1.31}, "Nb1": {"Vzz_1e21_V_per_m2": 1.78, "asymmetry": 0.16, "Vzz_axis": "along c", "isotope": "93Nb", "quadrupole_coupling_size_MHz": 13.8, "highest_NQR_line_MHz": 2.3}, "Nb2": {"Vzz_1e21_V_per_m2": -2.38, "asymmetry": 0.07, "Vzz_axis": "along c", "isotope": "93Nb", "quadrupole_coupling_size_MHz": 18.4, "highest_NQR_line_MHz": 3.06}, "Nb3": {"Vzz_1e21_V_per_m2": -2.34, "asymmetry": 0.04, "Vzz_axis": "along c", "isotope": "93Nb", "quadrupole_coupling_size_MHz": 18.1, "highest_NQR_line_MHz": 3.02}, "Rh1": {"Vzz_1e21_V_per_m2": 1.92, "asymmetry": 0.24}, "Rh2": {"Vzz_1e21_V_per_m2": 1.64, "asymmetry": 0.19}}}, "structure": {"cell": {"a": 4.108, "b": 12.331, "c": 7.299}, "sites": [["Ti", "4i", 0, 0.3314, 0], ["Nb", "2a", 0, 0, 0], ["Nb", "2d", 0, 0, 0.5], ["Nb", "4j", 0, 0.3334, 0.5], ["Rh", "4l", 0, 0.5, 0.2313], ["Rh", "8n", 0, 0.1674, 0.2287]], "relaxed_in": "r²SCAN", "starting_structure": "a calculated one from the Alexandria database"}, "ground_state": {"method": "r²SCAN", "program": "dft", "energy_above_hull_meV_per_atom": 49, "magnetic_order": "none"}, "notes_on_the_results": {"notes": ["By Löwdin's projections, Nb1's d orbitals hold 4.23 electrons, and dxy + dx²−y² − (dxz + dyz)/2 − dz² is +0.14, with z along the axis of Vzz; Nb2's d orbitals hold 4.21 electrons, and dxy + dx²−y² − (dxz + dyz)/2 − dz² is +0.15, with z along the axis of Vzz; Nb3's d orbitals hold 4.23 electrons, and dxy + dx²−y² − (dxz + dyz)/2 − dz² is +0.15, with z along the axis of Vzz. These counts move charge from anions to cations, so they compare only between sites with like neighbours, and to about 0.03 electron. A positive imbalance makes Vzz more positive, but uneven p orbitals, which aren't counted, often outweigh it.", "At Ti, Rh1 and Rh2, a coarser mesh of k-points may change the gradient by up to a quarter, or by 0.04 × 10²¹ V/m² where it is small."]}, "run_times": {"this_property": ["r²SCAN single point with electric field gradients (12 atoms, 1,120 k-points): 36 s on 16 vCPUs (Intel Xeon).", "r²SCAN single point with electric field gradients (12 atoms, 480 k-points): 64 s on 4 vCPUs (Intel Xeon).", "r²SCAN single point (12 atoms, 480 k-points): 87 s on 4 vCPUs (Intel Xeon).", "Together these used 20 vCPU-minutes."]}}